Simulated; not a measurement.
{"formula": "Na3ScCr2O6", "space_group": "C2/m", "property": "effective masses", "method": {"name": "r²SCAN+U without spin–orbit coupling or phonons, as the bare bands' conductivity masses, averaged over each edge's carriers at 300 K", "program": "The DFT code and BoltzTraP2 26.3.1"}, "notes": ["A carrier's mass is the harmonic mean over directions.", "The distance to the next band is the least at one k-point, among the states within 0.1 eV of the edge.", "The moments are held in their order, which a real crystal may have lost at 300 K. Another order, even of nearly the same energy, can halve or double a heavy mass.", "These masses can depend strongly on the U, and with the same U two codes differed by a quarter in one of our tests. Real carriers in such a crystal may hop as small polarons, which are left out.", "Coordinates of k are in the reciprocal axes of the conventional cell.", "The remaining notes are on the crystal's structure and ground state.", "In our tests on oxides, the gap in r²SCAN with a U missed measured ones by 0.5 eV on average, and was about as often too wide as too narrow.", "r²SCAN+U can choose the wrong magnetic order, or give one to a crystal that really has none."], "caution": "Some of these results are doubtful; see the notes after them.", "values": {"electron_mass_mₑ": 4.7, "electron_masses_by_direction_mₑ": {"at 5° from the normal to the bc plane": 3.4, "along b": 4.6, "at 5° from c": 7.7}, "electron_density_of_states_mass_mₑ": 7.7, "effective_density_of_conduction_states_at_300_K_per_cm3": 5.3e+20, "conduction_bottom_at": "near k = (0.71, 0, −0.25)", "distance_to_the_next_conduction_band_of_its_spin_eV": 0.03, "hole_mass_mₑ": 6.4, "hole_masses_by_direction_mₑ": {"at 7° from a": 5.5, "along b": 5.6, "at 7° from the normal to the ab plane": 9.1}, "hole_density_of_states_mass_mₑ": 9.6, "effective_density_of_valence_states_at_300_K_per_cm3": 7.4e+20, "valence_top_at": "zone-boundary point k = (0, 1, 0)", "distance_to_the_next_valence_band_of_its_spin_eV": 0.02}, "structure": {"cell": {"a": 5.249, "b": 9.092, "c": 5.628, "beta": 108.1}, "sites": [["Na", "2a", 0, 0, 0], ["Na", "4g", 0, 0.3316, 0], ["Sc", "2d", 0, 0.5, 0.5], ["Cr", "4h", 0, 0.1666, 0.5], ["O", "4i", 0.2231, 0, 0.7024], ["O", "8j", 0.2392, 0.3279, 0.7012]], "relaxed_in": "r²SCAN+U (U = 1 eV on Cr)", "starting_structure": "a calculated one from the Alexandria database"}, "ground_state": {"method": "r²SCAN+U", "program": "dft", "energy_above_hull_meV_per_atom": 15, "magnetic_order": "antiferromagnetic"}, "notes_on_the_results": {"on_the_method": {"known_error": "We have no test on magnets or on bands as narrow as its electrons' and holes', whose masses depend strongly on the functional and the U, and whose real carriers often hop as small polarons."}}, "run_times": {"this_property": ["r²SCAN+U single point with band energies, 6 runs (12 atoms, 288 k-points, spin-polarised): from 22 s to 48 s (both of those: bands at 320 k-points) on 16 vCPUs, summing to 3.4 min.", "BoltzTraP2, band interpolation and Boltzmann transport (12 atoms, 10 bands, 398 irreducible k-points): 11 s on 4 vCPUs (AMD EPYC).", "Together these used 55 vCPU-minutes."]}}